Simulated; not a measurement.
{"formula": "TaPt5Cu2", "space_group": "I4/mmm", "property": "optical response and colour of a metal", "method": {"name": "r²SCAN", "program": "dft", "known_error": "In our tests on 21 metals, its reflectance near 633 nm missed the measured one by 4 percentage points in the median, but by 19 to 28 in copper, TiN and AuAl₂, and in an earlier test by 38 in VN."}, "notes": ["The spectrum is that of independent particles, without local fields or spin–orbit coupling. The free electrons' damping isn't calculated, but taken as 0.1 eV. The transitions between bands are smeared by 0.1 eV, and their lifetimes, which would smooth peaks and dips, are left out.", "A reflectance is a flat surface's at normal incidence, and the colour is that of its mirror reflection in daylight. They and ε are means over polarisations. The film is free-standing and has that mean ε, and the sunlight is AM1.5G. The sphere is far smaller than the wavelength, and a value for a range is a mean over photon energy. The dip is the lowest clear local minimum from 390 to 750 nm, and its place is only rough.", "r²SCAN puts the filled d bands of Cu too high, so any transitions from them begin too low, in a true metal by some tenths of an eV.", "The lowest plasmon is taken as the first energy at which ε₁ rises through zero with an ε₂ under 2, or under 5 if that zero is sharp. The strongest peak of energy loss can lie far higher. Over 8 eV ε₁ often grazes zero, so the plasmon can be many eV wide, and another zero could have counted. Its energy hasn't been tested against measurement."], "values": {"unscreened_plasma_energy_of_free_electrons_eV": 3.45, "least_unscreened_plasma_energy_over_polarisations_eV": 3.39, "polarisation_of_plasmon_and_onset": "none, as they are those of the mean ε", "lowest_plasmon_eV": 21.69, "interband_onset_eV": null, "reflectance_percent": {"450 nm": 61, "550 nm": 58, "633 nm": 59, "650 nm": 59}, "permittivity_at_633_nm": {"ε1": 4.6, "ε2": 31}, "dip_in_reflectance": {"wavelength_nm": 520, "reflectance_percent": 57}, "interband_ε2": {"0.5 eV": 63, "0.75 eV": 45, "1 eV": 34, "1.25 eV": 39, "1.5 eV": 43, "2 eV": 31, "3 eV": 22, "5 eV": 7.6}, "colour_CIELAB": {"L*": 81, "a*": 2, "b*": -2, "C*": 3}, "sunlight_absorbed_by_an_opaque_piece_percent": 39, "daylight_through_a_10_nm_film_percent": 15, "width_of_hyperbolic_range_eV": 0.0, "absorption_of_a_small_sphere_in_water_um2_per_um3": {"400 to 700 nm": 9.4, "700 to 1350 nm": 3.2}, "mean_interband_ε2_from_800_to_2500_nm": 42}, "structure": {"cell": {"a": 3.988, "c": 14.619}, "sites": [["Ta", "2a", 0, 0, 0], ["Pt", "2b", 0, 0, 0.5], ["Pt", "8g", 0, 0.5, 0.1306], ["Cu", "4e", 0, 0, 0.2525]], "relaxed_in": "r²SCAN", "starting_structure": "a guess, made by putting other elements into a known structure and scaling its cell"}, "ground_state": {"method": "r²SCAN", "program": "dft", "energy_above_hull_meV_per_atom": 7, "magnetic_order": "none"}, "notes_on_the_results": {"notes": ["The free electrons' plasma energy is 3.45 eV (3.4 across c and 3.6 along c). The mean ε₁ first rises through zero at 0.61 eV, but with an ε₂ of 58 that is too damped to count as a plasmon. The lowest zero that is sharp, or has little loss, is the plasmon at 21.69 eV. By axis, the lowest plasmons are: none under 8 eV (a zero at 0.56 eV is too damped) across c and 7.62 eV (a zero at 0.74 eV is too damped) along c.", "Up to 8 eV, the mean ε₂ of the transitions between bands has a local peak of 43 at 1.4 eV. It is already over 1 at 0.3 eV, the lowest energy that is looked at, so no onset is given. A clear window, in which it stays under 1 just above the plasmon, is looked for only where the plasmon lies under 5 eV.", "At 633 nm, by axis, ε is 9.8 + 32i across c and −5.8 + 29i along c. Depending on the polarisation, it reflects 58% across c and 63% along c, a contrast of 6 points by the unrounded values.", "The absorption of a small sphere of it in water has no strong, clear peak between 0.5 and 5 eV, but rises to 69 μm² per μm³ by 5 eV. The sphere's plasmon needs ε₁ near −3.5 and a small ε₂.", "From 1.47 eV to 2.37 eV, ε₁ is negative for one polarisation and positive for another, and that is the widest of several such stretches. But to count as hyperbolic it has to be larger in size than ε₂ in both, and no such range is 0.05 eV wide. Within that stretch it comes nearest at 1.62 eV, where ε is 11 + 36i across c and −12 + 41i along c."]}, "run_times": {"this_property": ["r²SCAN single point with independent-particle optics (8 atoms, 512 k-points, 139 bands, k·p interpolation between the k-points): 1.9 min on 4 vCPUs (AMD EPYC)."]}}